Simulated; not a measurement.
{"defect": "a dangling bond on Si, backed by three C", "passivant": "NH₂", "place": "0.9 Å into the 4H-SiC from interface 1, the Si face, (0001), of 4H-SiC under Al₂O₃", "stack": "Al₂O₃ on 4H-SiC(0001)", "series": ["one dangling bond's passivants (at H151, a dangling bond on Si, backed by three C) in a stack of Al₂O₃ on 4H-SiC(0001), by the passivant", "NH₂ on the dangling bonds in a stack of Al₂O₃ on 4H-SiC(0001)"], "model": "The clean cell has 285 atoms and is 11.1 × 11.1 Å in the plane. It repeats 12 Å of 4H-SiC and 12 Å of amorphous Al₂O₃, with no vacuum. The cell is a periodic stack of 12 Å of 4H-SiC(0001), at its own r²SCAN lattice in the plane, and 12 Å of amorphous Al₂O₃, of about 3.1 g/cm³. The channel's two faces have 13 Si–O, 7 C–Al, 6 C–O, 2 C–H and 2 Si–H bonds. The film has just enough oxygen to close every shell. The learned potentials NEP89 and PET-MAD melted the film and cooled it over about 90 ps, with restraints that kept the faces' chosen bonds, the layers and a small dipole, and kept it from crystallising. It was chosen from several such quenches for a clean gap and a weak field in the channel, in r²SCAN. r²SCAN made and undid 12 defects in it, to let it settle, and relaxed its atoms and its period. A real interface has many local structures, and this is only one model. The disorder of so small a cell leaves a built-in field of about 0.9 V/nm in the film, in HSE06, which shifts its levels with depth.", "method": "Plane-wave PAW DFT in our DFT code, with waves that fade out about a cutoff of 510 eV and end at 561, the one k-point (¼, ¼, ¼) and 0.01 eV of Gaussian smearing. The meta-GGA r²SCAN and the screened hybrid HSE06 each relaxed all the atoms, at a fixed lattice. The learned potential PET-MAD, which knows no charge, relaxed 10 starts of the bare defect and 62 with the passivant, and proposed their forms. Rough neutral single points, and then the relaxed states' orbitals, suggested which charges could be stable with the Fermi level between about -1.6 and 3.8 eV on HSE06's scale below. No charge past ±4 was tried, nor past ±2 in a cell that differs from the clean one only by an O atom or an added H. r²SCAN relaxed the likeliest forms, and any that were built by rule, with the charge +1, 0 or −1 when bare and +2, +1 or 0 with the passivant. In each charge that the passivated one held, it also relaxed any new form among the lowest two that another learned potential found from those forms and 32 or more distortions. For the passivated defect that search had two rounds, whose starts and forms are counted together, repeats included. The second had more and other distortions, and handed up to twice as many forms to r²SCAN. HSE06 relaxed the lowest of them, and further starts. Each charge's lowest state was then solved again with a free spin and a search for lower electronic states. A charge counts only if it stays at the defect, and its periodic images are removed by this study's own solution of Komsa and Pasquarello's model for layered dielectrics. The single points are only of the charges that HSE06 holds. So small a cell can't show a shallow level. A layer's band edges are calculated apart, in the same functional on a k-mesh, and lined up by the potential at its inner atoms. They are the bulk material's, and lack a thin layer's confinement, though a monolayer's are those of the lone sheet. A crystal's have r²SCAN's shift from spin–orbit coupling, which nothing else has, and a glass's lie in the tails of its bands. No energy has vibrations or temperature.", "known_errors": "Against 10 measured activation energies of H₂'s reaction with dangling bonds and of the H's loss, with zero-point terms, HSE06 was 0.35 eV off on average (16% of their size). That missed our marks, but beat predicting no change between like cases. The others' mean misses were: HISS 0.36 eV (17%), r²SCAN 0.39 eV (18%). At the Si and Ge of a channel, its barriers counted from H₂ in the gas were on average 0.33 eV too low (21%), and its energies to free an H atom 0.48 eV too high (18%). Some of the measured barriers count from H₂ dissolved in the oxide, which could move that first error by 0.1 eV (6%) either way. Those are all in Si, SiGe, SiC or SiO₂, and no other material's, passivant's or step's energy was checked. r²SCAN's anharmonic X–H stretches were on average 2.6% from 12 measured ones, some of them on free surfaces. That failed our check, as it did no better between like cases than predicting no change. Against 10 measured levels of dangling bonds at Si and SiC under SiO₂, HSE06 was 0.58 eV off on average (28% of the gap). That failed our check, as it did no better between like cases than predicting no change. On Si its +1/0 levels were on average 0.31 eV too low (28%), and its 0/−1 levels 0.13 eV too high (12%). On SiC those of a C adatom over a second-layer C, which may not be the measured centre, were 2.01 eV too high (62%). On the hollow site, which was tried afterwards, its +1/0 level was 0.43 eV too low (13%), and its 0/−1 level 0.92 eV too high (28%). Against 46 measured levels of main-group defects in bulk crystals, placed in the middle of such stacks' channels, HSE06 gave a value for 43, and was 0.13 eV off on average (7% of the gap). That missed our marks, but beat predicting no change between like cases. Against 24 measured levels of transition metals placed likewise, HSE06 was 0.18 eV off on average (13% of the gap). That passed our check. Against 9 measured levels in insulators, which are less surely assigned, HSE06 gave a value for 7, and was 0.54 eV off on average (8% of the insulator's calculated gap), mostly too low. That missed our marks, but beat predicting no change between like cases. Against 36 measured valence offsets at insulators, HSE06 was 0.73 eV off on average (36% of their size), mostly too low. That missed our marks, but beat predicting no change between like cases. HSE06's isotropic hyperfine couplings were a median of 22% from 9 measured ones. That missed our marks, but beat predicting no change between like cases. This stack's HSE06 barrier for holes from 4H-SiC into amorphous Al₂O₃, at its (0001) face, is 0.25 eV (14%) under one laboratory's measurement. This stack's HSE06 barrier for electrons from 4H-SiC into amorphous Al₂O₃, at its (0001) face, is 0.89 eV (57%) under one laboratory's measurement. A 4×4 k-mesh moved r²SCAN's formation energies of seven defects by up to 0.03 eV (about 1%) in a stack on Si that is 12 Å wide, and a Si vacancy's by 0.18 eV (about 5%) in one of 11 Å. The search for forms had one round unless the method says two, and it can miss a lower one, above all in a glass. After one round, a harder search put some charge over 0.1 eV lower in r²SCAN in 18 of 70 random defects, by 0.55 eV on average (19% of those formation energies) and up to 1.3. After two, a third round did so in 8 of 50 others, by 0.47 eV on average (23% of those formation energies) and up to 1.0. A state with fewer than two unpaired electrons had our DFT code's light search for lower electronic states, and its standard one lowered none of 180 such states. In 139 defects, VASP's r²SCAN levels on the same structures differed by 0.02 eV on average (0.8% of the first layer's HSE06 gap). In 73 cases drawn at random, a wider search from another seed found a passivated form over 0.1 eV lower in r²SCAN for 21, by up to 3.44 eV (74% of its binding energy). In 69 cases, VASP's r²SCAN binding energy on the same structures differed by 0.03 eV on average (0.5%).", "notes": ["The stack was built round an H atom at this site, so a larger passivant may have less room than one that was there as the insulator grew.", "In each charge the search preferred forms in which the passivant stays as a cap on that atom. One with other bonds can be lower.", "In HSE06 the passivant isn't only a cap, as it also bonds to other atoms: in charge 0, Al264. Such a charge's energies aren't those of one bond.", "With the passivant: Other charges were tried only in r²SCAN, which gave none that HSE06 took up. This cell can't show a shallow level.", "With the passivant: The defect may have further levels in its own layer's wider gap, since a charge whose orbital lies in the bands of 4H-SiC can't be kept on it here.", "With the passivant: In charge 0 it lies 0.5 Å into the amorphous Al₂O₃ from interface 1, the Si face, (0001), of 4H-SiC under Al₂O₃."], "conventions": "Edges, levels and orbitals count from each functional's own valence edge of 4H-SiC, where that layer comes nearest to the bare defect. A built-in field makes that edge vary with depth, which moves any energy that changes the charge. A binding energy is what it takes to remove the passivant, and a reaction energy is negative where passivation gives energy off. An energy at an edge or at mid-gap has the Fermi level there in 4H-SiC, and each defect in its lowest held charge. Atoms keep their numbers in the clean stack, added ones follow those, and z runs across the layers. Each near atom is at its periodic image nearest the defect, so a bond may cross the cell's edge. An IAO charge is an atom's charge in our DFT code's intrinsic atomic orbitals.", "band_edges_eV": {"HSE06": {"4H-SiC": {"valence": 0.0, "conduction": 3.13}, "amorphous Al₂O₃": {"valence": -1.6, "conduction": 3.84}}, "HISS": {"4H-SiC": {"valence": 0.0, "conduction": 3.67}, "amorphous Al₂O₃": {"valence": -1.91, "conduction": 4.59}}, "TASK": {"4H-SiC": {"valence": 0.0, "conduction": 2.96}, "amorphous Al₂O₃": {"valence": -1.37, "conduction": 4.75}}, "r²SCAN": {"4H-SiC": {"valence": 0.0, "conduction": 2.6}, "amorphous Al₂O₃": {"valence": -1.2, "conduction": 3.17}}, "G₀W₀ from HSE06, in the bulk crystal, on HSE06's scale, with no like correction to the defect's levels": {"known_error": "G₀W₀'s edges aren't shown to be better than the hybrids'. It has no vertex terms or vibrations, its gap of Si is 1.41 eV, or 26% over the 1.12 measured at room temperature, and a start from r²SCAN made seven crystals' gaps 6 to 15% narrower.", "4H-SiC": {"valence": -0.68, "conduction": 3.01}}}, "binding_energy_eV": {"against a free NH₂ radical": {"with both in charge 0": {"HSE06": 3.74, "HISS": 3.88, "r²SCAN": 3.77}, "at the valence edge": {"HSE06": 2.08, "HISS": 1.91, "r²SCAN": 2.63}, "at mid-gap": {"HSE06": 3.65, "HISS": 3.75, "r²SCAN": 3.77}, "at the conduction edge": {"HSE06": 3.12, "HISS": 3.21, "r²SCAN": 3.29}}}, "reaction_energy_at_mid-gap_eV": {"exchanging atoms with N₂ molecules and H₂ molecules": {"HSE06": -2.17, "HISS": -2.39, "r²SCAN": -2.29}, "from NH₃, giving off 1/2 H₂": {"HSE06": -1.06, "HISS": -1.17, "r²SCAN": -1.3}}, "effect on the gap of 4H-SiC": {"bare, it has a deep level in the gap; with the passivant, it is neutral across the gap": ["HSE06", "HISS", "r²SCAN"]}, "lowest_held_charges_as_the_Fermi_level_rises_through_that_gap": {"bare": {"HSE06": ["+1", "0", "−1"], "HISS": ["+1", "0", "−1"], "TASK": ["+1", "0", "−1"], "r²SCAN": ["+1", "0", "−1"]}, "passivated": {"HSE06": ["0"], "HISS": ["0"], "r²SCAN": ["0"]}}, "charge_transition_levels_eV": {"bare": {"+1/0": {"HSE06": 1.66, "HISS": 1.97, "TASK": 1.33, "r²SCAN": 1.14}, "0/−1": {"HSE06": 2.52, "HISS": 3.01, "TASK": 2.25, "r²SCAN": 2.12}}, "passivated": "No deep level was found."}, "agreement_of_the_functionals": {"spread_of_the_binding_energy_at_mid-gap": "0.12 eV, or 3% of HSE06's binding energy", "all_give_the_reaction_with_the_elements_one_sign": true, "all_give_one_effect_on_the_gap": true}, "bare_at_mid-gap_in_HSE06": [{"charge": "+1", "net_spin_moment_mu_B": 0, "atoms": [{"atom": "Si136", "bonds_angstrom": {"C133": 1.804, "C121": 1.808, "C122": 1.813}, "bond_angles_degrees": [118.8, 119.0, 119.8], "iao_charge": 1.21, "iao_charge_in_the_clean_stack": 0.94}], "largest_move_of_a_host_atom_angstrom": {"within 5 Å": 0.39, "beyond": 0.1}, "localised_orbitals": [{"eV": 2.63, "spin": "both", "filling": 0.0, "share_on_the_near_atoms": 0.69, "largest_shares": {"Si136": 0.38}}], "included_correction_for_periodic_images_eV": 0.11}], "passivated_in_HSE06": [{"charge": "0", "net_spin_moment_mu_B": 0, "atoms": [{"atom": "N286", "bonds_angstrom": {"H287": 1.015, "H288": 1.022, "Si136": 1.722, "Al264": 2.152}, "bond_angles_degrees": [98.2, 103.9, 104.7, 106.4, 113.7, 127.2], "iao_charge": -0.83}, {"atom": "H287", "bonds_angstrom": {"N286": 1.015}, "iao_charge": 0.3}, {"atom": "H288", "bonds_angstrom": {"N286": 1.022}, "iao_charge": 0.31}, {"atom": "Si136", "bonds_angstrom": {"N286": 1.722, "C121": 1.853, "C133": 1.862, "C122": 1.877}, "bond_angles_degrees": [101.0, 105.9, 108.5, 112.9, 113.5, 113.9], "iao_charge": 1.21, "iao_charge_in_the_clean_stack": 0.94}], "new_bonds_angstrom": {"Si136–N286": 1.72, "Al264–N286": 2.15, "N286–H287": 1.01, "N286–H288": 1.02}, "largest_move_of_a_host_atom_angstrom": {"within 5 Å": 0.37, "beyond": 0.11}, "included_correction_for_periodic_images_eV": 0.0, "near_atoms_angstrom": {"N286": [-0.23, -0.15, 0.25], "H288": [-0.28, 0.85, 0.46], "H287": [0.57, -0.51, 0.75], "Si136": [-0.07, -0.2, -1.46], "Al264": [-1.93, -0.78, 1.42], "C122": [1.68, 0.32, -1.91], "C133": [-1.35, 1.04, -1.98], "O213": [-1.44, 0.82, 2.19], "C121": [-0.46, -1.94, -1.95], "O163": [-1.02, 2.62, 0.27], "O226": [1.39, -0.33, 2.68], "O191": [-0.78, -1.92, 2.24], "Al200": [0.14, 0.85, 2.96], "O153": [2.27, 2.07, 0.38], "O165": [-2.11, -2.34, 0.3], "O160": [-3.13, 0.53, 0.32], "Si148": [-0.93, 2.76, -1.32], "O152": [3.1, -0.77, 0.39], "O155": [0.8, -3.33, 0.35], "Al273": [0.93, -2.08, 2.69], "Al201": [-2.3, 2.26, 1.45], "Si106": [-0.47, -1.93, -3.83], "C91": [-0.04, -0.18, -4.43]}}], "hydrogen's_vibrations_in_r²SCAN": {"charge": "0", "stretches_with_only_that_bond's_atoms_moving_per_cm": [{"bond": "N286–H288", "length_angstrom": 1.024, "with_H": {"harmonic": 3310, "anharmonic_fundamental": 3110}, "with_D": {"harmonic": 2419, "anharmonic_fundamental": 2313}}]}, "charges_tried_and_not_held_with_the_passivant": {"r²SCAN": {"+2": "a hole lay in the stack's own filled states, wholly or in part", "+1": "a hole lay in the stack's own filled states, wholly or in part"}}, "run_times": ["r²SCAN relaxation in our DFT code, 4 runs (284 to 285 atoms): 49 to 144 s each on 16 vCPUs (AMD EPYC, Intel Xeon).", "search of the defect's forms with the learned potential PET-MAD, 3 runs (284 to 287 atoms): 246 to 480 s each on 16 vCPUs (AMD EPYC).", "r²SCAN single point with a search for lower states in our DFT code, 4 runs (284 to 285 atoms): 80 to 188 s each on 16 vCPUs (AMD EPYC, Intel Xeon).", "r²SCAN rough single points on the proposed forms in our DFT code, 4 runs (284 to 287 atoms): 41 to 142 s each on 16 vCPUs (Intel Xeon, Intel Xeon 6975P-C).", "HSE06 relaxation in our DFT code, 4 runs (284 to 285 atoms): 221 to 498 s each on 16 vCPUs (AMD EPYC, Intel Xeon).", "HSE06 single point with a search for lower states in our DFT code, 4 runs (284 to 285 atoms): 27 to 33 s each on one H200.", "HISS single point with a search for lower states in our DFT code, 4 runs (284 to 285 atoms): 42 to 75 s each on one H200.", "TASK single point with a search for lower states in our DFT code, 4 runs (284 to 285 atoms): 85 to 163 s each on 16 vCPUs (AMD EPYC, Intel Xeon).", "r²SCAN relaxation in our DFT code, 10 runs (287 atoms): 11 to 24 s each on one H100.", "relaxations with a learned potential, and not DFT, 2 runs (287 atoms): 6 to 18 s each on one shared H100.", "r²SCAN single point with a search for lower states in our DFT code (287 atoms): 12 s on one H100.", "HSE06 relaxation in our DFT code (287 atoms): 19 s on one H100.", "HSE06 single point with a search for lower states in our DFT code (287 atoms): 29 s on one H100.", "HISS single point with a search for lower states in our DFT code (287 atoms): 45 s on one H100.", "r²SCAN displacements of hydrogen in our DFT code (287 atoms): 309 s on 16 vCPUs (AMD EPYC 9755)."]}